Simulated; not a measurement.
{"formula": "MnTiF6", "space_group": "Fm-3m", "property": "band gap", "method": {"name": "HSE06, without phonons or spin–orbit coupling", "program": "dft", "known_error": "In our tests on 44 magnetic insulators of 3d metals, HSE06 missed the measured gap, mostly an edge of absorption, by 0.7 eV on average, and was usually too wide."}, "notes": ["Whether the gap is direct is judged in the zone of the magnetic cell, which is twice as large as the crystal's primitive cell and folds its bands.", "Excitations within a partly filled d shell can absorb light far below this gap.", "The remaining notes are on the crystal's structure and ground state.", "r²SCAN+U can choose the wrong magnetic order, or give one to a crystal that really has none."], "caution": "The crystal's structure or ground state is in some doubt; see the notes after the results.", "values": {"band_gap_eV": 4.0, "gap_type": "indirect, but nearly direct", "least_direct_gap_eV": 4.02, "sizes_of_the_largest_moments_within_atomic_spheres_μB": {"Mn": 4.27}}, "structure": {"cell": {"a": 7.951}, "sites": [["Mn", "4a", 0, 0, 0], ["Ti", "4b", 0.5, 0.5, 0.5], ["F", "24e", 0.2643, 0, 0]], "relaxed_in": "r²SCAN+U (U = 1.7 eV on Mn and 1.4 eV on Ti)", "starting_structure": "a calculated one from the Alexandria database"}, "ground_state": {"method": "r²SCAN+U", "program": "dft", "energy_above_hull_meV_per_atom": 5, "band_gap_eV": 2.84, "magnetic_order": "antiferromagnetic"}, "notes_on_the_results": {"notes": ["The remaining notes are on the crystal's structure and ground state.", "The crystal lies 5 meV per atom above another structure of this formula, one from our own calculations in space group R-3."]}, "run_times": {"this_property": ["HSE06 single point (16 atoms, 32 k-points, spin-polarised): 26 s on 16 vCPUs (AMD EPYC)."]}}